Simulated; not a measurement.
{"formula": "La3Mg3Co2", "space_group": "C2/m", "property": "relaxed structure and formation energy", "method": {"name": "r²SCAN", "program": "dft", "known_error": "On magnetic metals in our tests, it missed measured formation enthalpies by 0.08 eV per atom and volumes by 2% on average. Its competing phases and elements may have used any of our builds. Put on one zero, their energies agreed within 0.13 meV per atom in nine of ten, but about one magnetic run in fifty ended in another state."}, "notes": ["The hull is built from a list of measured and predicted phases of these elements, in the same method. Most of those were relaxed by a learned potential and then loosely by DFT, which in a few left the potential's cell as it was.", "In our tests the cohesive energies of 22 transition metals missed by 0.4 eV per atom on average, and a compound carries its elements' errors in proportion.", "The states at the Fermi level are averaged over about 0.1 eV.", "A label such as La1 counts that element's sites, in the structure's order.", "The formation energy is relative to double hcp La, hcp Mg and ferromagnetic fcc Co (lower in r²SCAN than its usual form).", "Our list of phases has no other structure of this formula, so none was compared.", "r²SCAN puts the magnetic metals Cr, Fe and Co too low in energy beside many of their compounds, so one that has been made can seem unstable, most of all where that element is among its competing phases. In our tests, the formation energies of CoSb, Co₂P, Zr₂Co, HfCo₂, FeGe, FeSi and Cr₃Si lay about 0.1 to 0.2 eV per atom above measured ones, but those of Pt's alloys with Cr or Fe (CrPt₃, FePt, FePt₃ and Fe₃Pt) lay about as far below.", "r²SCAN can give a metal moments that are too large, or that the real one lacks, and can choose the wrong order."], "structure": {"cell": {"a": 17.721, "b": 4.529, "c": 5.176, "beta": 100.95}, "sites": [["La", "2a", 0, 0, 0], ["La", "4i", 0.1698, 0, 0.5989], ["Mg", "2d", 0, 0.5, 0.5], ["Mg", "4i", 0.3614, 0, 0.9352], ["Co", "4i", 0.2212, 0, 0.0485]], "relaxed_in": "r²SCAN", "before_relaxation": {"source": "a calculated one from the Alexandria database", "space_group": "C2/m", "cell": {"a": 17.055, "b": 4.664, "c": 5.067, "beta": 99.15}, "sites": [["La", "2a", 0, 0, 0], ["La", "4i", 0.172, 0, 0.5915], ["Mg", "2d", 0, 0.5, 0.5], ["Mg", "4i", 0.3608, 0, 0.938], ["Co", "4i", 0.2162, 0, 0.0749]]}}, "values": {"formation_energy_eV_per_atom": -0.011, "energy_above_hull_meV_per_atom": 100, "cohesive_energy_eV_per_atom": 3.31, "band_gap_eV": 0.0, "states_at_fermi_level_per_eV_per_atom": 0.68, "unenhanced_sommerfeld_coefficient_mJ_per_K2_per_mol_of_atoms": 1.61, "density_g_per_cm3": 4.95, "volume_Å3_per_atom": 25.49, "magnetic_order": "antiferromagnetic", "kind_of_order_is_decided_in_this_method": true, "net_moment_μB_per_formula_unit": 0.0, "dimensions_of_bonding": 3, "is_polar": false, "nearest_neighbours_Å": {"La–Co": 2.33, "Mg–Co": 2.66, "La–Mg": 3.31}, "neighbours": {"La1": "8 Mg (4 at 3.31 and 4 at 3.44 Å), 2 Co at 3.88 Å and 4 La (2 at 3.89 and 2 at 3.97 Å)", "La2": "4 Co (1 at 2.33, 1 at 3.15 and 2 at 3.29 Å), 7 Mg at 3.43 to 3.72 Å and 4 La (1 at 3.89, 2 at 3.92 and 1 at 3.97 Å)", "Mg1": "8 La (4 at 3.44 and 4 at 3.72 Å) and 4 Mg (2 at 3.44 and 2 at 3.63 Å) [cuboctahedron]", "Mg2": "3 Co (1 at 2.66 and 2 at 2.71 Å), 7 La at 3.31 to 3.54 Å and 2 Mg at 3.44 and 3.63 Å", "Co": "4 La (1 at 2.33, 1 at 3.15 and 2 at 3.29 Å), 2 Co at 2.57 Å and 3 Mg (1 at 2.66 and 2 at 2.71 Å)"}, "lowest_mixture_of_other_formulas": [{"formula": "LaCo", "space_group": "P6_3/mmc", "share_of_atoms": 0.5, "formation_energy_eV_per_atom": -0.07, "structure_is_from": "our own calculations"}, {"formula": "LaMg3", "space_group": "Fm-3m", "share_of_atoms": 0.5, "formation_energy_eV_per_atom": -0.152, "structure_is_from": "the Materials Project"}], "energy_above_that_mixture_meV_per_atom": 100}, "notes_on_the_results": {"notes": ["DFT reaches this structure both by itself and after a learned potential has taken the relaxation's first steps. No distortion of lower symmetry was looked for, except any that an order of spins or orbitals brings, so the crystal may be unstable against one."]}, "run_times": {"relaxation_and_ground_state": ["The learned potential PET-OMat, first guess at the structure, which DFT may not use (8 atoms): 15 s on 4 vCPUs (AMD EPYC).", "r²SCAN single point, 3 runs (8 atoms): from 16 s (60 k-points, spin-polarised) to 19 s (48 k-points, spin-polarised) on 4 vCPUs (AMD EPYC), summing to 52 s.", "r²SCAN single point, 18 runs (spin-polarised): from 11 s (8 atoms, 243 k-points, light settings) to 64 s (32 atoms, 84 k-points, light settings) on 16 vCPUs (AMD EPYC), summing to 7.5 min.", "r²SCAN relaxation, 3 runs (8 atoms, spin-polarised): from 17 s (100 k-points, 6 steps) to 78 s (192 k-points, 16 steps) on 16 vCPUs (AMD EPYC), summing to 1.9 min.", "r²SCAN single point (8 atoms, 243 k-points, spin-polarised, light settings): 54 s on 16 vCPUs (AMD EPYC).", "r²SCAN single point with band energies (16 atoms, 288 k-points, bands at 178 k-points, spin-polarised): 81 s on 16 vCPUs (AMD EPYC).", "Together these used 3.2 vCPU-hours."]}}